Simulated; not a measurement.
{"formula": "Sc2CoGe3", "space_group": "Cm", "property": "plasma frequency and Fermi velocity", "method": {"name": "r²SCAN", "program": "The DFT code and BoltzTraP2 26.3.1", "known_error": "In our tests on 28 metals, its plasma frequencies missed the measured ones by 13% in the median and were mostly too high, most of all in the magnets Fe and FeSn, at 1.7 and 2.6 times the measured."}, "notes": ["BoltzTraP2 interpolated the bands from 580 irreducible k-points. The sums over the Fermi surface are at 300 K, without spin–orbit coupling. The plasma frequency is Drude's, unscreened. All electrons are taken to have one mean free path λ, which isn't calculated. Correlations that make electrons heavier are left out.", "The remaining notes are on the crystal's structure and ground state.", "r²SCAN puts the magnetic metals Cr, Fe and Co too low in energy beside many of their compounds, so one that has been made can seem unstable, most of all where that element is among its competing phases."], "structure": {"cell": {"a": 9.809, "b": 4.079, "c": 6.507, "beta": 129.71}, "sites": [["Sc", "2a", 0, 0, 0], ["Sc", "2a", 0.1162, 0, 0.5992], ["Co", "2a", 0.3779, 0, 0.5534], ["Ge", "2a", 0.3854, 0, 0.1971], ["Ge", "2a", 0.667, 0, 0.9254], ["Ge", "2a", 0.7438, 0, 0.4244]], "relaxed_in": "r²SCAN", "starting_structure": "a calculated one from the Alexandria database"}, "values": {"plasma_frequency_eV": 2.95, "rms_fermi_velocity_1e5_m_per_s": 3.43, "resistivity_times_mean_free_path_1e-16_ohm_m2": 20.3, "lowest_plasma_frequency_eV": 2.4, "highest_plasma_frequency_eV": 3.24, "resistivity_times_mean_free_path_along_best_axis_1e-16_ohm_m2": 17.3, "resistivity_times_mean_free_path_along_worst_axis_1e-16_ohm_m2": 28.9}, "ground_state": {"method": "r²SCAN", "program": "dft", "energy_above_hull_meV_per_atom": 91, "magnetic_order": "none"}, "notes_on_the_results": {"notes": ["The plasma frequency is 3.24 eV at 18° from the normal to the bc plane, 3.14 along b and 2.40 at 18° from c, with a root mean square of 2.95. On their own k-mesh, these sums have 0.47 states per eV and atom at the Fermi level.", "The resistivity times λ is 17.3 × 10⁻¹⁶ Ω m² along b, 18.0 at 13° from the normal to the bc plane and 28.9 at 13° from c, with a harmonic mean of 20.3."]}, "run_times": {"this_property": ["r²SCAN single point with band energies (6 atoms, 450 k-points, bands at 205 k-points): 67 s on 4 vCPUs (Intel Xeon).", "r²SCAN single point with band energies, 2 runs (6 atoms, 450 k-points): 9 s (bands at 320 k-points) and 11 s (bands at 580 k-points) on 16 vCPUs (AMD EPYC).", "BoltzTraP2, band interpolation and Boltzmann transport, 2 runs (6 atoms): 3 s (5 bands, 205 irreducible k-points) and 5 s (6 bands, 580 irreducible k-points) on 4 vCPUs (AMD EPYC).", "Together these used 10 vCPU-minutes."]}}